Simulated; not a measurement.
{"formula": "LiAgInF5", "space_group": "C2/c", "property": "electric field gradients and quadrupole couplings", "method": {"name": "r²SCAN", "program": "dft", "known_error": "In our tests on 74 crystals, 83 quadrupole couplings of various elements lay typically 10% from the measured ones, and within 25% four times in five, though small ones can be far off."}, "notes": ["The gradients are for atoms at rest. Vzz is the tensor's principal value of largest size. A coupling is the size of eQVzz/h, for the isotope's tabulated quadrupole moment Q (Stone, IAEA, INDC(NDS)-0833, 2021). A site's number counts its element's sites in the structure's order.", "Spin–orbit coupling is left out, which can move the gradients at and beside In. In our tests it moved some heavy elements' by next to nothing, and Bi's in Bi₂Se₃ by over half.", "The remaining notes are on the crystal's structure and ground state.", "r²SCAN puts Cu's and Ag's filled d levels too high, so such a compound's gap is typically 1 to 2 eV too narrow, and can close."], "caution": "Some of these results are doubtful; see the notes after them.", "values": {"sites": {"Li": {"Vzz_1e21_V_per_m2": 0.05, "asymmetry": 0.1, "isotope": "7Li", "quadrupole_coupling_size_MHz": 0.048, "highest_NQR_line_MHz": 0.024}, "Ag": {"Vzz_1e21_V_per_m2": 9.5, "asymmetry": 0.28}, "In": {"Vzz_1e21_V_per_m2": 6.42, "asymmetry": 0.47, "Vzz_axis": "towards a neighbouring F", "isotope": "115In", "quadrupole_coupling_size_MHz": 120, "highest_NQR_line_MHz": 19.6}, "F1": {"Vzz_1e21_V_per_m2": 8.18, "asymmetry": 0.9}, "F2": {"Vzz_1e21_V_per_m2": 6.44, "asymmetry": 0.6}, "F3": {"Vzz_1e21_V_per_m2": 7.09, "asymmetry": 0.36}}}, "structure": {"cell": {"a": 6.747, "b": 9.429, "c": 7.725, "beta": 112.38}, "sites": [["Li", "4e", 0, 0.3135, 0.25], ["Ag", "4e", 0, 0.6492, 0.25], ["In", "4a", 0, 0, 0], ["F", "4e", 0, 0.9115, 0.25], ["F", "8f", 0.1195, 0.1919, 0.1274], ["F", "8f", 0.187, 0.435, 0.4258]], "relaxed_in": "r²SCAN", "starting_structure": "a calculated one from the Alexandria database"}, "ground_state": {"method": "r²SCAN", "program": "dft", "energy_above_hull_meV_per_atom": 25, "magnetic_order": "none"}, "notes_on_the_results": {"notes": ["By Löwdin's projections, In's p orbital along the axis of Vzz holds 0.32 electrons, and the two across it 0.33 each on average. These counts move charge from anions to cations, so they compare only between sites with like neighbours, and to about 0.03 electron. In our tests an imbalance of under 0.2 electron followed the gradient poorly.", "Where the asymmetry is near 1, Vzz's sign and axis say little."]}, "run_times": {"this_property": ["r²SCAN single point with electric field gradients (16 atoms, 160 k-points): 6 s on 16 vCPUs (Intel Xeon).", "r²SCAN single point (16 atoms, 160 k-points): 8 s on 16 vCPUs (Intel Xeon).", "Together these used 3.7 vCPU-minutes."]}}